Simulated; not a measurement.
{"formula": "Rb2LiVS4", "space_group": "Fddd", "property": "vacancy", "of": {"defect": "V vacancy", "charge": 0}, "method": {"name": "r²SCAN+rVV10 supercell, relaxed in a fixed cell", "program": "dft", "known_error": "In 25 pure metals the vacancy's energy was 0.3 eV from the measured one on average and up to 1.1 eV off, and five vacancies other than O's in compounds with a gap were 0.2 to 1.1 eV too low; no alloy or metallic compound was checked, and of magnetic compounds only two oxides, whose O vacancies were 0.3 and 0.9 eV too high."}, "notes": ["Only the neutral defect was calculated, though in a crystal with a gap a charged one may cost less.", "The remaining notes are on the crystal's structure and ground state.", "The gap in r²SCAN+rVV10 is typically 20 to 30% too narrow, by our tests."], "values": {"formation_energy_with_its_atom_put_in_its_element_eV": null, "element_as": null, "change_of_net_moment_muB": null}, "structure": {"origin_choice": 2, "cell": {"a": 5.786, "b": 13.011, "c": 23.057}, "sites": [["Rb", "16g", 0.125, 0.125, 0.4463], ["Li", "8a", 0.125, 0.125, 0.125], ["V", "8b", 0.125, 0.125, 0.625], ["S", "32h", 0.0923, 0.28, 0.9283]], "relaxed_in": "r²SCAN+rVV10", "starting_structure": "a measured one from the Crystallography Open Database"}, "ground_state": {"method": "r²SCAN+rVV10", "program": "dft", "energy_above_hull_meV_per_atom": 0, "magnetic_order": "none"}, "notes_on_the_results": {"notes": ["Its energy isn't settled. It changes the moments of atoms over 5.7 Å away by up to 0.6 μB, so either its own holes or electrons have settled far from it, or the whole supercell has turned magnetic. In a supercell of 64 atoms that repeats every 11.6 Å, the calculation gave 5.34 eV for the vacancy, against bcc V (space group Im-3m). That is after 0.04 eV was taken off, by an estimate, for electrons or holes that crowd the bands. The cell's net moment changed by 0.98 μB. A lone vacancy's energy in this crystal may be very different, so nothing here counts as a value. A learned potential (PET-OMat) gave DFT its first guess. Six further starting structures for DFT had a new bond or two between the vacancy's anions, or one anion moved into the empty site. Those gave no clearly lower form."]}, "run_times": {"this_property": ["The learned potential PET-OMat, relaxations of a supercell with a vacancy (63 atoms, 1 defect position): 57 s on 16 vCPUs (Intel Xeon).", "r²SCAN+rVV10 relaxation in a fixed cell, 17 runs (6 k-points): from 29 s (63 atoms, 6 steps) to 2.4 min (63 atoms, spin-polarised, 8 steps) on 16 vCPUs (AMD EPYC), summing to 18 min.", "r²SCAN+rVV10 single point, 19 runs: from 9 s (16 atoms, 32 k-points) to 79 s (63 atoms, 6 k-points, spin-polarised) on 16 vCPUs (AMD EPYC), summing to 14 min.", "r²SCAN+rVV10 single point (16 atoms, 24 k-points): 16 s on 4 vCPUs (AMD EPYC).", "Together these used 8.7 vCPU-hours.", "Its runs, timed or not, include those on the perfect crystal, but not any shared ones behind its element's energy."]}}